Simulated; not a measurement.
{"formula": "ZnVCl4", "space_group": "P2/m", "property": "electric field gradients and quadrupole couplings", "method": {"name": "r²SCAN+U+rVV10 (U = 1 eV on V)", "program": "dft", "known_error": "In our tests on 74 crystals, none a known magnet or with a U, 83 quadrupole couplings lay typically 10% from the measured ones, but small ones can be far off, and in four salts with nearly degenerate d orbitals Fe's Mössbauer splittings were mostly 1.6 to 3 times too large."}, "notes": ["The gradients are for atoms at rest. Vzz is the tensor's principal value of largest size. A coupling is the size of eQVzz/h, for the isotope's tabulated quadrupole moment Q (Stone, IAEA, INDC(NDS)-0833, 2021). A site's number counts its element's sites in the structure's order.", "The gradients are those of the magnetic state, whose order, uneven filling of the orbitals or slight distortion can give a site a gradient or an asymmetry that the structure's symmetry forbids. Where it makes a site's atoms differ, the largest is given. An NQR line leaves out the hyperfine field of that order, which would split it.", "The remaining notes are on the crystal's structure and ground state.", "In our tests on five chlorides and bromides, the gap in r²SCAN with a U was up to 1.5 eV too narrow.", "r²SCAN+U+rVV10 can choose the wrong magnetic order, or give one to a crystal that really has none."], "caution": "Some of these results are doubtful; see the notes after them.", "values": {"sites": {"Zn": {"Vzz_1e21_V_per_m2": 0.51, "asymmetry": 0.08, "isotope": "67Zn", "quadrupole_coupling_size_MHz": 1.5, "highest_NQR_line_MHz": 0.45}, "V": {"Vzz_1e21_V_per_m2": -0.32, "asymmetry": 0.17, "isotope": "51V", "quadrupole_coupling_size_MHz": 0.405, "highest_NQR_line_MHz": 0.086}, "Cl1": {"Vzz_1e21_V_per_m2": -2.38, "asymmetry": 0.99, "isotope": "35Cl", "quadrupole_coupling_size_MHz": 4.71, "highest_NQR_line_MHz": 2.71}, "Cl2": {"Vzz_1e21_V_per_m2": -3.14, "asymmetry": 0.42, "Vzz_axis": "at 63° to its shortest bond (to Zn)", "isotope": "35Cl", "quadrupole_coupling_size_MHz": 6.21, "highest_NQR_line_MHz": 3.19}}}, "structure": {"cell": {"a": 6.224, "b": 3.547, "c": 5.78, "beta": 90.48}, "sites": [["Zn", "1a", 0, 0, 0], ["V", "1e", 0.5, 0.5, 0], ["Cl", "2m", 0.3297, 0, 0.2382], ["Cl", "2n", 0.1638, 0.5, 0.7651]], "relaxed_in": "r²SCAN+U+rVV10 (U = 1 eV on V)", "starting_structure": "a calculated one from the Alexandria database"}, "ground_state": {"method": "r²SCAN+U+rVV10", "program": "dft", "energy_above_hull_meV_per_atom": 6, "magnetic_order": "antiferromagnetic"}, "notes_on_the_results": {"notes": ["By Löwdin's projections, Cl1's p orbital along the axis of Vzz holds 1.87 electrons, and the two across it 1.84 each on average; Cl2's p orbital along the axis of Vzz holds 1.88 electrons, and the two across it 1.85 each on average. These counts move charge from anions to cations, so they compare only between sites with like neighbours, and to about 0.03 electron. In our tests an imbalance of under 0.2 electron followed the gradient poorly.", "Where the asymmetry is near 1, Vzz's sign and axis say little."]}, "run_times": {"this_property": ["r²SCAN+U+rVV10 single point with electric field gradients (12 atoms, 144 k-points, spin-polarised): 21 s on 16 vCPUs (Intel Xeon).", "r²SCAN+U+rVV10 single point (12 atoms, 144 k-points, spin-polarised): 28 s on 16 vCPUs (Intel Xeon).", "Together these used 13 vCPU-minutes."]}}